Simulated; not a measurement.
{"formula": "BaSr3In4", "space_group": "P4/mmm", "property": "orbital make-up of the electronic states", "method": {"name": "r²SCAN, with Löwdin's projections of the states", "program": "our DFT code", "known_error": "In our tests on 61 crystals, our DFT code and VASP agreed within 0.05 eV on a centre and 1 point on a share nine times in ten, but another choice of orbitals often changes a share by 10 to 60% of itself, and typically moves a centre by 0.1 eV, or by 0.3 for an early metal's d and 0.7 for a metal's p."}, "notes": ["Our DFT code projects the states on free atoms' orbitals, made orthogonal by Löwdin's method, and our own script averages over energy, so counts and shares are approximate.", "A shell's centre is the mean energy of the middle 80% of its filled states, over all its element's atoms, and its marks are the means around their 10% and 90% points. Its count includes its share of the bonds, so a formally empty shell has one too.", "Energies are from the Fermi level, and states are counted down to −17 eV. A shell may have gaps between its marks, so its centre is a mean and needn't be a level. Weight in a distant band can pull a mark far out, and the centre too.", "Densities of states are of both spins, and are converged to about 5%, except beside narrow peaks and in dips. Those at the Fermi level are averaged over about 0.1 eV, so beside a steep edge they take in its tail.", "The rest of the states lies in shells that aren't named, such as most elements' outer s, or in no orbital, as between the atoms. Most metals' empty p shells aren't projected on, so their neighbours' counts and shares take in part of that weight.", "The empty d shells of Ba and Sr are projected on for the shares, and not for the counts.", "The d shells of Ba and Sr are wide enough to take in part of the neighbours' states, so their weight at the Fermi level can be too high.", "These states are calculated without spin–orbit coupling, which would split Ba 5p and In 5p."], "structure": {"cell": {"a": 5.833, "c": 8.18}, "sites": [["Ba", "1a", 0, 0, 0], ["Sr", "1b", 0, 0, 0.5], ["Sr", "1c", 0.5, 0.5, 0], ["Sr", "1d", 0.5, 0.5, 0.5], ["In", "4i", 0, 0.5, 0.2692]], "relaxed_in": "r²SCAN", "starting_structure": "a calculated one from the Alexandria database"}, "values": {"filled_shells": {"Ba 5p": {"electrons_per_atom": 5.9, "centre_eV": -13.92, "lower_mark_eV": -14.1, "upper_mark_eV": -13.9}, "In 5s": {"electrons_per_atom": 1.6, "centre_eV": -5.11, "lower_mark_eV": -6.1, "upper_mark_eV": -3.1}, "In 5p": {"electrons_per_atom": 2.6, "centre_eV": -1.16, "lower_mark_eV": -3.4, "upper_mark_eV": -0.3}}, "states_at_the_fermi_level_per_eV_per_atom": 0.46, "mean_states_per_eV_per_atom_in_ranges_from_the_fermi_level": {"−1.5 to 0 eV": 0.78, "−0.3 to 0 eV": 0.49, "0 to 0.3 eV": 0.5, "0 to 1.5 eV": 0.54}, "shares_at_the_fermi_level_percent": {"In 5p": 52, "Sr 4d": 27, "Ba 5d": 10, "In 5s": 5, "the rest": 5}, "states_at_the_fermi_level_per_eV_per_atom_of_its_element": {"Ba 5d": 0.38, "Sr 4d": 0.33, "In 5s": 0.048, "In 5p": 0.48}}, "ground_state": {"method": "r²SCAN", "program": "our DFT code", "energy_above_hull_meV_per_atom": 35, "magnetic_order": "none"}, "notes_on_the_results": {"notes": ["Within 1.5 eV of the Fermi level the density of states, per eV and atom and averaged over about 0.1 eV, is highest (1.10) at −1.20 eV. It stays above half of that from −1.58 to −0.28 eV, which reaches beyond those 1.5 eV. Within 1.5 eV of the Fermi level it is lowest (0.44) at +0.05 eV."]}, "run_times": {"this_property": ["Our DFT code, r²SCAN single point with density of states, 2 runs (8 atoms, 180 k-points, 968-point k-mesh for the density of states): 16 to 17 s each on 16 vCPUs (AMD EPYC).", "Of these, the runs added for the analysis of the shells (methods run: r²SCAN) used 4.3 vCPU-minutes.", "Of these, the runs added for the analysis of the Fermi level (methods run: r²SCAN) used 4.5 vCPU-minutes.", "A calculation may also rest on runs that weren't added for it."]}}